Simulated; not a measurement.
{"formula": "CaGe2O5", "space_group": "C2/c", "property": "point defect", "of": {"defect": "Li on Ca's site"}, "method": {"name": "r²SCAN supercell at one k-point, searched from several starting structures in PBEsol, corrected for its size, and set against HSE06's band edges", "program": "VASP 6.6.1, with our DFT code for the band edges and the permittivity, and pydefect 0.10.1 for the correction", "known_error": "Twenty-four acceptors' levels were 0.26 eV from measured ones on average, and mostly too deep, and localised holes were up to 0.8 eV too deep; formation energies were 0.5 eV off for Schottky and Frenkel pairs, nearly all in halides, and a like calculation of neutral oxygen vacancies was 0.8 eV off."}, "notes": ["Charges from +3 to −1 were calculated, in a supercell of 80 atoms whose images lie 9.8 Å apart. There, at one mean-value k-point, away from Γ, VASP relaxed 16 defect structures with PBEsol, and then, with r²SCAN, the best at each charge that the defect held. A relaxation stops, often at its first step in the second functional, once it is predicted to gain under 4 meV more in the first or 8 meV in the second, and that gain is counted. One that runs out of steps may have up to 50 meV left. The size correction (after Kumagai and Oba) uses a static permittivity of 10.7 to 12.2 by axis.", "The remaining notes are on the crystal's structure and ground state.", "A measured crystal that otherwise matches it is reported with a distortion to a lower symmetry, which the calculated one lacks.", "The gap in r²SCAN is typically 20 to 30% too narrow, by our tests."], "caution": "Some of these results are doubtful; see the notes after them.", "values": {"host_band_gap_eV": 4.63, "stable_charges": [0, -1], "further_charges_may_be_stable": true, "transition_levels": [{"charges": "0/-1", "above_valence_band_eV": 1.39, "below_conduction_band_eV": 3.23, "kind": "hole localised at the defect"}], "formation_energy_with_fermi_level_at_valence_band_top_eV": {"+1": 2.25, "0": 1.69, "-1": 3.08}, "formation_energy_with_fermi_level_in_mid_gap_eV": 0.77, "growth_for_these_energies": {"favours_the_defect": "most", "chemical_potentials_from_elements_at_0_K_eV": {"Li": -3.12, "Ca": -6.26}, "in_equilibrium_with": ["O₂ gas at 1000 K and 1 bar", "solid GeO₂ from the Materials Project", "solid Li₄Ge₅O₁₂ from the Materials Project"]}, "unpaired_electrons": {"0": 1, "-1": 0}, "capture_of_a_carrier": {"charge_before": 0, "captures": "electron", "zero_phonon_line_eV": 3.23, "relaxation_energy_eV": 1.2, "mean_phonon_energy_meV": 60, "huang_rhys_factor": 19.8, "classical_barrier_to_nonradiative_capture_eV": 0.86, "emission_peak_if_radiative_eV": 2.03, "emission_width_at_300_K_eV": 0.7}}, "structure": {"cell": {"a": 6.558, "b": 8.786, "c": 6.887, "beta": 113.21}, "sites": [["Ca", "4e", 0, 0.3291, 0.25], ["Ge", "4a", 0, 0, 0], ["Ge", "4e", 0, 0.685, 0.25], ["O", "4e", 0, 0.0689, 0.25], ["O", "8f", 0.1055, 0.202, 0.6017], ["O", "8f", 0.1934, 0.44, 0.9267]], "relaxed_in": "r²SCAN", "starting_structure": "a calculated one from the Materials Project"}, "ground_state": {"method": "r²SCAN", "program": "our DFT code", "energy_above_hull_meV_per_atom": 0, "magnetic_order": "none"}, "notes_on_the_results": {"notes": ["Aligned by the mean electrostatic potential, HSE06's valence-band top lies 0.84 eV below r²SCAN's, and its conduction-band bottom 0.33 eV above r²SCAN's, whose gap is 3.46 eV with the supercell's settings. Unless it is said below, a deep level stays put while those edges move, so its depth changes by that edge's shift.", "At the level (0/−1) the hole is localised on a single O (one with 2 Ge and 1 Li neighbours). Its energy is taken from the orbital that it empties, in the distorted cell with that orbital filled, since r²SCAN would spread it out, and moves with the valence-band top from r²SCAN to HSE06. It isn't known whether the defect can turn positive, since no starting structure put a second hole into the first one's distortion.", "At a charge of −1, it has 4 O at 2.00 to 2.33 Å, where Ca had 7 O at 2.29 to 2.50 Å (of which 3 O are now 2.72 to 3.22 Å away), and lies 0.6 Å off the site. At a charge of 0 the defect has the localised hole. 80% of its orbital is on one O. The O's 2 bonds to Ge, of 1.83 Å, lengthen by 0.10 Å, and its bond to Li, of 2.01 Å, lengthens by 0.17 Å.", "At a charge of +1 it or the atoms near it can rearrange, but the best such structure that was found misses being stable by 0.56 eV where it comes nearest: it has 4 O at 2.02 to 2.13 Å, where Ca had 7 O at 2.29 to 2.50 Å (of which 3 O are now 2.79 to 3.05 Å away), and lies 0.5 Å off the site, and one O atom has moved 1.3 Å off its site, and two O have formed a bond of 1.50 Å.", "At a charge of 0 the defect can capture an electron from the conduction-band bottom, which frees 3.23 eV. The atoms then move, by 2.1 amu^½ Å in mass-weighted distance, and give 1.20 eV to phonons, so the emission peaks at 2.03 eV. Of that relaxation, 0.37 eV is the correction for the cell's size, mostly for the ions' polarisation beyond it. The motion and its forces are only those within the cell. By the forces that set off that motion, the phonons' mean energy is 60 meV, and so the Huang–Rhys factor is 20. That makes the band 0.63 eV wide at half its height in the cold, and 0.70 eV at 300 K. The two states' parabolas cross 0.86 eV up, which is the classical barrier to capture without light. Any error in HSE06's gap passes into these energies. Stiff modes rule the phonons' mean energy, so the Huang–Rhys factor is a lower bound. In our tests in GaN, this method's emission peaks were 0.15 to 0.9 eV too low.", "By this method a hole also traps itself in the perfect crystal, by 0.87 eV, so no more than the rest of its depth binds it to the defect.", "O₂ is taken as no richer than at 1000 K and 1 bar, and all else is at 0 K. With the Fermi level less than 1.54 eV below the conduction-band bottom its energy is below zero, so it would form until it had pushed the Fermi level back.", "Only the nearest neighbours are listed, so longer bonds may be left out. HSE06 often makes so wide a gap too narrow, by a few tenths of an eV or, in the widest, by over 2 eV, so levels may lie further from one edge or both than is given, and one just inside the true gap may be missed. The edges' error also passes into the formation energies of charged states, and of those with a shallow or localised carrier.", "Another form of this crystal is 2 meV per atom lower, so this one may be unstable to a distortion that this supercell can't hold."]}, "run_times": {"this_property": ["Our DFT code, r²SCAN single point (16 atoms, 48 k-points): 11 s on 4 vCPUs (Intel Xeon).", "Our DFT code, HSE06 single point with band energies (16 atoms, 30 k-points, bands at 1 k-point): 35 s on 16 vCPUs (Intel Xeon).", "Our DFT code, r²SCAN single point with band energies (16 atoms, 135 k-points, bands at 4 k-points): 22 s on 4 vCPUs (Intel Xeon).", "Our DFT code, r²SCAN DFPT Γ-point phonons, permittivity and Born charges with their ground state (16 atoms, 48 k-points, further k-points of its own for the field's response): 35 s on 16 vCPUs (AMD EPYC).", "pydefect, finite-size charge corrections, 27 runs: 2 to 4 s each on 4 vCPUs, summing to 77 s.", "Its runs, timed or not, include those on the perfect crystal, and any on an element, but not those behind its hull of competing phases."]}}